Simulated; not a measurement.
{"formula": "Cd2SnSiP4", "space_group": "I-4", "property": "piezoelectric response", "method": {"name": "r²SCAN, from the Berry phases and stresses of strained cells, the Born charges and the vibrations at Γ, at 0 K", "program": "dft", "known_error": "In our tests of r²SCAN on three crystals like wurtzite, d₃₃ was 2 to 20% from the measured one, and a soft crystal's coefficients, or those whose electrons' and atoms' parts largely cancel, can be much further off."}, "notes": ["The coefficients are the independent ones of one domain, in Voigt's notation, with x along a and y in the plane of a and b. e is for a held strain, and d for a free crystal.", "The values leave out spin–orbit coupling.", "The remaining notes are on the crystal's structure and ground state.", "The gap in r²SCAN is typically 20 to 30% too narrow, by our tests."], "caution": "Some of these results are doubtful; see the notes after them.", "structure": {"cell": {"a": 5.811, "c": 11.048}, "sites": [["Cd", "2a", 0, 0, 0], ["Cd", "2c", 0, 0.5, 0.25], ["Sn", "2b", 0, 0, 0.5], ["Si", "2d", 0, 0.5, 0.75], ["P", "8g", 0.2229, 0.2711, 0.6338]], "relaxed_in": "r²SCAN", "starting_structure": "a calculated one, made by putting other elements into a structure from the Materials Project or the Crystallography Open Database and relaxing it with the learned potential PET-OMat"}, "values": {"largest_longitudinal_e_C_per_m2": 0.13, "largest_longitudinal_d_pC_per_N": 1.3, "largest_shear_d_pC_per_N": 3.4, "size_of_hydrostatic_d_pC_per_N": 0.0, "largest_longitudinal_g_mV_m_per_N": 11.6, "largest_thickness_coupling_k2_percent": 0.1, "largest_shear_thickness_coupling_k2_percent": 0.5, "largest_clamped_film_e31f_C_per_m2": 0.17, "largest_harvesting_figure_GPa": 0.2, "e_C_per_m2": {"e14": 0.16, "e15": 0.0, "e31": -0.03, "e36": 0.0}, "d_pC_per_N": {"d14": 3.4, "d15": 0.0, "d31": -0.6, "d36": 0.0}, "elastic_constants_GPa": {"C11": 108, "C12": 54.1, "C13": 58.9, "C33": 98.4, "C44": 48.8, "C66": 46.2, "C16": 0.8}}, "ground_state": {"method": "r²SCAN", "program": "dft", "energy_above_hull_meV_per_atom": 4, "magnetic_order": "none"}, "notes_on_the_results": {"notes": ["The longitudinal e is largest in size along (x, y, z) = (0.55, 0.60, 0.58), at +0.13 C/m². Of that, −0.78 comes from the electrons with the atoms held, and +0.91 from the atoms' shifts.", "A plate's most nearly longitudinal thickness vibration has a coupling k² of up to 0.1%, with the plate's normal along (x, y, z) = (0.55, 0.62, 0.55). Along it, the static permittivity with the cell held is 12.9, and the stiffness against stretching is 137 GPa. A shear thickness vibration's k² is up to 0.5%, with the normal along (x, y, z) = (0.71, 0.71, 0.00).", "In a film that its substrate holds in the plane, the transverse coefficient e₃₁,f, which is the charge on its faces for a stretch in the plane, is up to 0.17 C/m² in size, with the film's normal along (x, y, z) = (0.99, 0.00, 0.10). The harvesting figure e₃₁,f²/ε is up to 0.2 GPa, with the normal along (x, y, z) = (0.03, 0.99, 0.12), where the film's relative permittivity is 13.0.", "In size, the largest longitudinal d is 1.3 pC/N, along (x, y, z) = (0.53, 0.62, 0.58). The largest voltage coefficient g of a plate with electrodes on its faces, which is d over the free crystal's permittivity, both along its normal, is 11.6 mV m/N, along (x, y, z) = (0.52, 0.62, 0.58). The largest shear coefficient of any cut is 3.4 pC/N in size, with the field along a, and the shear in the plane normal to the field. The crystal isn't polar, so an equal pressure on all sides gives no polarisation.", "The electrons' and the atoms' parts largely cancel, so e and the figures that follow from it are rough."]}, "run_times": {"this_property": ["r²SCAN DFPT Γ-point phonons, permittivity and Born charges with their ground state (8 atoms, 75 k-points, 672-point k-mesh for the field's response in a reduced basis): 4.1 min on 16 vCPUs (AMD EPYC).", "r²SCAN single point with Berry-phase polarisation, 4 runs (8 atoms, 6×6×6 k-mesh): 16 to 32 s each on 4 vCPUs (AMD EPYC), summing to 92 s.", "r²SCAN single point with Berry-phase polarisation (8 atoms, 6×6×6 k-mesh): 12 s on 16 vCPUs (AMD EPYC).", "Together these used 75 vCPU-minutes."]}}